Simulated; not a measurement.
{"formula": "FeNi5", "space_group": "Amm2", "property": "magnetocrystalline anisotropy and orbital moments", "method": {"name": "r²SCAN with spin–orbit coupling, in the projected form, by second variation, summed by tetrahedra", "program": "dft", "known_error": "On 20 ferromagnetic metals in our tests, given their measured structures and orders, it had the measured easy direction for 16 and the anisotropy constant within a factor of two for 10, but another order can reverse its sign. r²SCAN has no unique form for spins that can tilt. On 60 random magnets with small cells, in the DFT code but with smearing, older PAW data and coarser k-meshes, the spin–orbit part in its multicollinear form, which we trust less, differed from the projected form's by a median of 21%, and had the other sign for 6. In the projected form, second variation came within 10% of self-consistent runs for 56 of the 58 of those that had both."}, "notes": ["The anisotropy field is 2K/M, the magnetic hardness is √(K/μ₀M²), and the bound on the energy product is for a coercivity as large as that field.", "The anisotropy is for 0 K, and includes the dipolar energy. We haven't tested the orbital moments against measurements.", "An element's sites are numbered as they come in the structure.", "The remaining notes are on the crystal's structure and ground state.", "r²SCAN puts the magnetic metals Cr, Fe and Co too low in energy beside many of their compounds, so one that has been made can seem unstable, most of all where that element is among its competing phases.", "r²SCAN can give a metal moments that are too large, or that the real one lacks, and can choose the wrong order."], "caution": "The crystal's structure or ground state is in some doubt; see the notes after the results.", "structure": {"cell": {"a": 4.032, "b": 2.483, "c": 12.86}, "sites": [["Fe", "2a", 0, 0, 0], ["Ni", "2a", 0, 0, 0.3319], ["Ni", "2a", 0, 0, 0.6662], ["Ni", "2b", 0.5, 0, 0.1122], ["Ni", "2b", 0.5, 0, 0.4424], ["Ni", "2b", 0.5, 0, 0.7779]], "relaxed_in": "r²SCAN", "starting_structure": "a calculated one from the Alexandria database"}, "values": {"anisotropy_constant_MJ_per_m3": 0.22, "anisotropy_energy_meV_per_magnetic_atom": 0.015, "easy_axis": "b", "hard_axis": "c", "direction_is_clear_of_the_k_point_error": true, "anisotropy_field_T": 0.47, "magnetic_hardness_parameter": 0.45, "bound_on_the_energy_product_kJ_per_m3": 259, "spin_magnetisation_T": 1.16, "orbital_moments_μB": {"spins along b": {"Fe": 0.049, "Ni1": 0.049, "Ni2": 0.049, "Ni3": 0.051, "Ni4": 0.038, "Ni5": 0.053}, "spins along a": {"Fe": 0.052, "Ni1": 0.046, "Ni2": 0.045, "Ni3": 0.05, "Ni4": 0.041, "Ni5": 0.052}}}, "ground_state": {"method": "r²SCAN", "program": "dft", "energy_above_hull_meV_per_atom": 63, "magnetic_order": "ferromagnetic"}, "notes_on_the_results": {"notes": ["Spin–orbit coupling is added to the collinear state by second variation. In r²SCAN the spin moments within atomic spheres are Fe 3.03, Ni1 0.73, Ni2 0.76, Ni3 0.79, Ni4 0.74, Ni5 0.80 μB. The magnetic atoms are taken to be those of Fe, Ni1, Ni2, Ni3, Ni4 and Ni5.", "The easiest direction is b. Spins along a cost 0.0146 meV per magnetic atom more, and along c, the hardest, 0.0258. The barrier between the first two is K = 0.218 MJ/m³, to within about 0.078 from the k-points and how they are summed.", "In meV per magnetic atom, the energy along a less that along b is made of +0.0030 from spin–orbit coupling in second variation with smearing, +0.0049 from removing the smearing and +0.0067 from the dipolar fields between the atoms (without a sample's shape). Half the change in each element's spin–orbit energy is Fe −0.0024, Ni +0.0051. That splits what two elements cause together equally between them, and would add up to the first part if second order were exact. The shares leave out what removing the smearing adds, so they are at best a rough guide to which element causes the anisotropy.", "Orbital moments are means over a site's atoms, projected on orthogonalised (Löwdin) atomic orbitals, in second variation, and positive where parallel to the atom's spin.", "The dipolar part is summed over the spin density of the run without spin–orbit coupling. It leaves out each atom's field on itself, taking an atom to be all the points that lie nearest to it. With touching spheres as the atoms, it would be +0.0066 meV per magnetic atom, in place of +0.0067.", "In its projected form, r²SCAN sees the spin density only along the direction that is being tested, so a tilt of the spins away from that direction has no exchange field.", "The finest k-mesh has 18,225 points. The directions' energies are summed on it by tetrahedra, which have no smearing but converge more slowly with the k-mesh. The density, the spin and orbital moments and the elements' shares have a Gaussian smearing of 0.1 eV. The PAW data and the cutoff, of 561 eV, are the defaults of the DFT code.", "The remaining notes are on the crystal's structure and ground state.", "Another structure of this formula, one from Alexandria in space group Cmmm, lies 60 meV per atom below the crystal."]}, "run_times": {"this_property": ["r²SCAN single point (6 atoms, 675 k-points, spin-polarised): 42 s on 4 vCPUs (Intel Xeon).", "NumPy and SciPy, dipolar sum over the spin density: 3 s on 4 vCPUs (Intel Xeon).", "r²SCAN single point with force-theorem magnetic anisotropy, continued from the converged state, 2 runs (6 atoms, 675 k-points, spin-polarised): 7.8 min (5,400-point k-mesh for the non-self-consistent bands) and 13 min (18,225-point k-mesh for the non-self-consistent bands) on 4 vCPUs (Intel Xeon).", "Together these used 87 vCPU-minutes."]}}